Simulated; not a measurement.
{"formula": "CuZrF6", "space_group": "I4/mmm", "property": "relaxed structure and formation energy", "method": {"name": "r²SCAN+U (U = 3 eV on Cu)", "program": "dft", "known_error": "On oxides, oxysalts and halides of mono- and divalent Cu in our tests, each left out of the fit of its elements' energies, it missed measured formation enthalpies by 0.02 eV per atom on average. Its competing phases and elements may have used any of our builds. Put on one zero, their energies agreed within 0.13 meV per atom in nine of ten, but about one magnetic run in fifty ended in another state."}, "notes": ["A learned potential took the relaxation's first steps, and DFT finished it. No distortion of lower symmetry was looked for, except any that an order of spins or orbitals brings, so the crystal may be unstable against one.", "The hull is built from a list of measured and predicted phases of these elements, in the same method. Most of those were relaxed by a learned potential and then loosely by DFT, which in a few left the potential's cell as it was.", "The energies of the metals with a U, and of O₂, F₂ and Cl₂, each have a shift that is fitted to measured formation enthalpies.", "A label such as F1 counts that element's sites, in the structure's order.", "The formation energy is relative to Cu's fitted energy, ω-Zr (not its usual form) and F₂'s fitted energy.", "Its gap is called direct or indirect in the zone of the magnetic cell, which is twice as large as the crystal's primitive cell and folds its bands.", "In our tests on five chlorides and bromides, the gap in r²SCAN with a U was up to 1.5 eV too narrow. We have tested no fluoride, whose gap may be several eV too narrow.", "r²SCAN+U can choose the wrong magnetic order, or give one to a crystal that really has none.", "With a U, an order of the d orbitals can distort a crystal far more than it really does."], "caution": "Some of these results are doubtful; see the notes after them.", "values": {"formation_energy_eV_per_atom": -3.2, "energy_above_hull_meV_per_atom": 43, "band_gap_eV": 3.04, "gap_is_direct": true, "least_direct_gap_eV": 3.04, "density_g_per_cm3": 3.43, "volume_Å3_per_atom": 16.24, "magnetic_order": "antiferromagnetic", "kind_of_order_is_decided_in_this_method": true, "net_moment_μB_per_formula_unit": 0.0, "dimensions_of_bonding": 3, "is_polar": false, "nearest_neighbours_Å": {"Cu–F": 1.89, "Zr–F": 2.0}, "neighbours": {"Cu": "6 F (2 at 1.89 and 4 at 2.07 Å) [CuF₆ octahedron]", "Zr": "6 F (4 at 2.00 and 2 at 2.03 Å) [ZrF₆ octahedron]", "F1": "1 Cu at 1.89 Å and 1 Zr at 2.03 Å (Cu–F–Zr 180°)", "F2": "1 Zr at 2.00 Å and 1 Cu at 2.07 Å (Zr–F–Cu 180°)"}, "shortest_distances_of_other_pairs_Å": {"Cu–Zr": 3.93}, "lowest_mixture_of_other_formulas": [{"formula": "ZrF4", "space_group": "P2_1/c", "share_of_atoms": 0.625, "formation_energy_eV_per_atom": -4.062, "structure_is_from": "the Materials Project"}, {"formula": "CuF2", "space_group": "P2_1/c", "share_of_atoms": 0.375, "formation_energy_eV_per_atom": -1.878, "structure_is_from": "the Materials Project"}], "energy_above_that_mixture_meV_per_atom": 43}, "structure": {"cell": {"a": 5.752, "c": 7.857}, "sites": [["Cu", "2a", 0, 0, 0], ["Zr", "2b", 0, 0, 0.5], ["F", "4e", 0, 0, 0.2412], ["F", "8h", 0.254, 0.254, 0]], "relaxed_in": "r²SCAN+U (U = 3 eV on Cu)", "before_relaxation": {"source": "a calculated one from the Materials Project", "space_group": "Fm-3m", "cell": {"a": 8.017}, "sites": [["Cu", "4a", 0, 0, 0], ["Zr", "4b", 0.5, 0.5, 0.5], ["F", "24e", 0.249, 0, 0]]}}, "notes_on_the_results": {"notes": ["The crystal's relaxation began in space group Fm-3m with 8 atoms in the primitive cell, and didn't keep that symmetry.", "Through its 6 F, Cu shares corners with 6 Zr. Through its 6 F, Zr shares corners with 6 Cu.", "Another structure of this formula, one from the Materials Project in space group P-1, lies 6 meV per atom below the crystal. That structure has a formation energy of −3.206 eV per atom and 14.2 Å³ per atom, and is listed with 8 atoms in its primitive cell. On its own mesh of k-points, that structure's gap is 2.7 eV in r²SCAN+U (a full calculation may find another magnetic order, and a gap that differs by about 1 eV).", "Occupations of the d shells' natural orbitals, out of 1 for each spin, with U = 3 eV on Cu: Cu, majority 1.00, 0.99 × 4 and minority 1.00, 0.99 × 3, 0.15.", "The electrons with a U may settle in several states, and this is the lowest that a search found in this cell. The orbitals with a U have less symmetry than the starting structure, and the atoms were free to follow."]}, "run_times": {"relaxation_and_ground_state": ["The learned potential PET-MAD, first guess at the structure, which DFT may not use (8 atoms): 13 s on 4 vCPUs (AMD EPYC).", "r²SCAN+U single point (8 atoms, 4×4×4 k-mesh, spin-polarised): 12 s on 4 vCPUs (Intel Xeon).", "r²SCAN+U search for the lowest filling of the orbitals, 3 runs (spin-polarised, light settings): from 9 s (16 atoms, 15 k-points) to 21 s (8 atoms, 3×3×3 k-mesh) on 4 vCPUs (AMD EPYC), summing to 47 s.", "r²SCAN+U single point, 17 runs: from 6 s (8 atoms, 75 k-points, light settings) to 19 s (8 atoms, 8×8×8 k-mesh, spin-polarised) on 4 vCPUs (AMD EPYC), summing to 3.2 min.", "r²SCAN+U single point (16 atoms, 256 k-points, spin-polarised): 24 s on 16 vCPUs (Intel Xeon).", "r²SCAN+U relaxation, 2 runs (8 atoms, spin-polarised, 7 steps): 17 s (4×4×4 k-mesh) and 17 s (75 k-points) on 4 vCPUs (AMD EPYC).", "r²SCAN+U single point with band energies, 3 runs (16 atoms, 256 k-points, spin-polarised): from 20 s (bands at 15 k-points) to 28 s (bands at 62 k-points) on 16 vCPUs (AMD EPYC), summing to 75 s.", "Together these used 46 vCPU-minutes."]}}